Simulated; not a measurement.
{"formula": "Y5Ge4", "space_group": "Cmce", "property": "core-level shift in X-ray photoemission", "of": {"line": "Ge 3d", "reference": "germanium, in space group 227"}, "method": {"name": "r²SCAN without spin–orbit coupling, with a core electron lifted to the Fermi level on one atom in a supercell of 72 atoms, and the valence electrons relaxed (ΔSCF). Our own script subtracts the reference crystal's result", "program": "VASP 6.6.1, with our DFT code and pydefect 0.10.1 for a charged supercell's images", "known_error": "In our tests on 43 lines of metals it missed the measured shifts by 0.3 eV on average, and Pd's and Pt's in intermetallics were about 0.6 too high."}, "notes": ["The reference is counted from its valence band's top, so the shift is higher than it would be from its Fermi level, by up to its gap. The reference's hole is corrected for its periodic images, and that is subtracted with it.", "The sites of Ge are numbered as the structure lists them, and a value without a site is the mean over its atoms.", "A positive shift is a higher binding energy than the reference's. The initial-state part is from the level's depth in the ground state, and the screening part is positive where the hole is screened less well than in the reference. Satellites, vibrations and surfaces are left out.", "The level's depth is from the crystal's own cell, and the screening part from two runs of the supercell with the same settings, with the hole and without. There the hole's atom is a species of its own, and the others may have softer PAW files.", "The reference was calculated at its measured structure."], "caution": "The crystal's structure or ground state is in some doubt; see the notes after the results.", "structure": {"cell": {"a": 14.752, "b": 7.704, "c": 7.717}, "sites": [["Y", "4a", 0, 0, 0], ["Y", "16g", 0.139, 0.1712, 0.3335], ["Ge", "8d", 0.203, 0, 0], ["Ge", "8f", 0, 0.1269, 0.6278]], "relaxed_in": "r²SCAN", "starting_structure": "a measured one from the Crystallography Open Database"}, "values": {"binding_energy_from_the_fermi_level_eV": 27.87, "binding_energy_shift_eV": -1.49, "initial_state_part_eV": -1.24, "screening_part_eV": -0.24, "binding_energy_from_the_fermi_level_by_site_eV": {"Ge1": 27.69, "Ge2": 28.05}, "binding_energy_shift_by_site_eV": {"Ge1": -1.67, "Ge2": -1.31}, "initial_state_part_by_site_eV": {"Ge1": -1.46, "Ge2": -1.02}, "screening_part_by_site_eV": {"Ge1": -0.2, "Ge2": -0.29}, "counted_from": "the Fermi level", "reference_counted_from": "the valence band's top"}, "ground_state": {"method": "r²SCAN", "program": "our DFT code", "energy_above_hull_meV_per_atom": 10, "magnetic_order": "none"}, "notes_on_the_results": {"notes": ["The remaining notes are on the crystal's structure and ground state.", "The crystal's relaxation moved far from the starting structure.", "The crystal's relaxation began in space group Pnma with 36 atoms in the primitive cell, and ended within 0.03 Å of the higher symmetry of space group Cmce."]}, "run_times": {"this_property": ["Our DFT code, r²SCAN DFPT permittivity and Born charges with their ground state (2 atoms, 9×9×9 k-mesh, 9×9×9 k-mesh for the density and further k-points of its own for the field's response): 6 s on 4 vCPUs (AMD EPYC).", "pydefect, image-charge correction: 3 s on 4 vCPUs (AMD EPYC).", "Its runs, timed or not, include those on its reference."]}}